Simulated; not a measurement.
{"formula": "As2Te3", "space_group": "C2/m", "property": "a dopant's or impurity's charge states, levels and formation energy", "of": {"defect": "In on As's site", "site": ["As", "4i", 0.2951, 0, 0.8586]}, "series": ["Guests on As's site in As2Te3 (C2/m)", "In on As's site in different crystals"], "results": {"r²SCAN+rVV10": {"method": {"name": "r²SCAN+rVV10 supercell at one k-point, searched from several starting structures in PBEsol, corrected for its size, and set against HSE06's band edges, with the energies of the states that are stable or nearly so from a larger supercell of 100 atoms at four k-points", "program": "VASP 6.6.1 for the supercells and the alignment of the band edges, and our DFT code for the host's permittivities, gap in HSE06 and competing phases, with our own scripts for the search, the relaxations and the size correction", "known_error": "As it's run here, against 16 measured levels of s and p elements on a site (12 in Si or Ge), this method was 0.09 eV off on average, or 7% of the gap (34% at worst), where guessing mid-gap is 31% off. That passed our mark. It gave no value for 2 more. For impurities of all sorts it missed our pass mark in Ge, since it lacked over a fifth of the levels and it often mistook the change from one guest to another: 29 levels were 24% of the gap off on average, and mostly too high. The tests of the method as it's run here weren't blind: the calculation, and our rules for which values count, were refined after results on those cases had been seen, though nothing was fitted to them. Formation energies were checked only for 8 interstitial 3d metals in Si, and were 0.43 eV (16%) from measured ones on average, and mostly too low.", "formation_energies": "They are VASP's, all lowered by 0.02 eV, which is our DFT code's difference from it on single points at a charge of 0, each with its own elements. That is because VASP's PAW files here are lighter."}, "values": {"host_band_gap_in_HSE06_eV": 0.76, "stable_charges": [0], "further_charges_may_be_stable": true, "transition_levels": [], "formation_energy_with_fermi_level_at_valence_band_top_eV": {"0": 0.2}, "formation_energy_with_fermi_level_in_mid_gap_eV": 0.2, "growth_for_these_energies": {"favours_the_defect": "most", "chemical_potentials_from_elements_at_0_K_eV": {"In": -1.04, "As": 0.0}, "in_equilibrium_with": ["elemental As", "solid In₂Te₅ from the Materials Project"]}}, "bader_charges": {"method": "Bader's partition of r²SCAN+rVV10's density in our DFT code, on VASP's structures and spins, in units of e. They are usually much smaller than formal charges.", "by_the_cell's_charge": {"0": {"guest": 0.89, "atom_that_it_replaces": 0.23, "nearest_neighbours": [{"element": "Te", "count": 6, "mean_charge": -0.25, "in_the_perfect_crystal": -0.12}]}}}, "second_code": {"method": "Our DFT code repeated the stable states in r²SCAN+rVV10 as single points on VASP's structures and spins, with its own PAW files and its own energies of the elements. It then searched each for a lower electronic state, with the spin free and the atoms held. The structures, the band edges, any change in a larger supercell and any hydrogen-like estimate are taken from the first calculation, so those aren't checked.", "formation_energy_from_the_elements_in_mid_gap": {"VASP_eV": -0.81, "dft_eV": -0.83, "difference_as_percent": -2.6}, "search_by_charge": {"0": "It found no state more than 0.05 eV lower."}}}, "HSE06": {"method": {"name": "HSE06 supercell at one k-point, with the atoms relaxed from where r²SCAN+rVV10 left them after a search in PBEsol, and also from where the other hybrid did, and corrected for its size, with r²SCAN+rVV10's changes of energy in a larger supercell of 100 atoms at four k-points", "program": "Our DFT code, after the semilocal runs in VASP 6.6.1, with our own scripts for the search, the relaxations and the size correction", "known_error": "As it's run here, against 18 measured levels of s and p elements on a site (13 in Si or Ge), this method was 0.08 eV off on average, or 9% of the gap (36% at worst), and mostly too high, where guessing mid-gap is 32% off. That passed our mark. For impurities of all sorts it missed our pass mark in Ge, since it lacked over a fifth of the levels and it often mistook the change from one guest to another: 30 levels were 24% of the gap off on average, and mostly too high. The tests of the method as it's run here weren't blind: the calculation, and our rules for which values count, were refined after results on those cases had been seen, though nothing was fitted to them."}, "values": {"host_band_gap_eV": 0.73, "stable_charges": [0], "further_charges_may_be_stable": true, "transition_levels": []}}, "DD-RSH-CAM": {"method": {"name": "DD-RSH-CAM supercell at one k-point, with the atoms relaxed from where r²SCAN+rVV10 left them after a search in PBEsol, and also from where the other hybrid did, and corrected for its size, with r²SCAN+rVV10's changes of energy in a larger supercell of 100 atoms at four k-points", "program": "Our DFT code, after the semilocal runs in VASP 6.6.1, with our own scripts for the search, the relaxations and the size correction", "known_error": "As it's run here, against 16 measured levels of s and p elements on a site (13 in Si or Ge), this method was 0.10 eV off on average, or 10% of the gap (42% at worst), and mostly too high, where guessing mid-gap is 31% off. That passed our mark. It gave no value for 2 more. For impurities of all sorts it missed our pass mark in Ge, since it lacked over a fifth of the levels and it often mistook the change from one guest to another: 30 levels were 23% of the gap off on average, and mostly too high. The tests of the method as it's run here weren't blind: the calculation, and our rules for which values count, were refined after results on those cases had been seen, though nothing was fitted to them."}, "values": {"host_band_gap_eV": 0.6, "stable_charges": [0], "further_charges_may_be_stable": true, "transition_levels": []}}}, "formation_energy_from_the_elements_in_mid_gap": {"about": "The guest comes from its element at 0 K, and any atom that it replaces returns to its own, so no compound limits their chemical potentials. The Fermi level is in the middle of HSE06's gap, and each method has its own lowest charge there. The elements have r²SCAN's structures and magnetic orders in each method, but for weak moments and moves worth under 0.05 eV, and any change that r²SCAN found in a larger supercell is added in each. Unless it's noted otherwise, the r²SCAN and rev-vdW-DF2 values are VASP's, shifted by our DFT code's difference from it on single points in r²SCAN. The HSE06 value comes from the same code and supercells as its levels, with no dispersion forces. The rev-vdW-DF2 value comes from single points in VASP on r²SCAN's structures and spins, at each charge within 0.5 eV of the lowest in r²SCAN. HSE06's and rev-vdW-DF2's formation energies haven't been checked against measurements.", "r²SCAN+rVV10": {"program": "VASP, shifted towards our DFT code", "charge": 0, "energy_eV": -0.83}, "HSE06": {"program": "our DFT code", "charge": 0, "energy_eV": -0.82, "by_charge_with_fermi_level_at_valence_band_top_eV": {"0": -0.82}}, "rev-vdW-DF2": {"program": "VASP, shifted towards our DFT code", "charge": 0, "energy_eV": -0.45}, "agreement": {"on_the_sign": "they agree", "spread_eV": 0.38, "spread_as_percent_of_the_mean_size": 54}}, "explaining_quantities": {"about": "These are for the first supercell, and the charges that came out stable, except those whose energy is only an estimate. Each functional relaxes from the last one's structure, and stops once it's predicted to gain under 8 meV more (16 in r²SCAN, after its first step), so distances may be a few hundredths of an Å off its own minimum, or still the last one's. One k-point can split bonds that should be equal, by as much as 6% for a soft centre in a narrow gap, and so a splitting of that size doesn't show a real distortion. A guest's move off its site may be false too. Orbitals are Kohn–Sham ones at the supercell's one k-point, which misses the band edges, and count from that functional's own valence-band top with no correction for the cell's charge, so they aren't transition levels. The nearest atoms needn't all be bonded.", "host_band_edges_on_r²SCAN+rVV10's_structure_with_the_mean_potentials_aligned": {"r²SCAN+rVV10": {"valence_band_top_eV": 0.0, "conduction_band_bottom_eV": 0.52}, "HSE06": {"valence_band_top_eV": -0.15, "conduction_band_bottom_eV": 0.61}}, "host_static_permittivity_in_r²SCAN_principal_values": [21.2, 119.8, 139.8], "r²SCAN+rVV10": {"moments_and_shares": "within VASP's atomic spheres", "nearest_atoms_of_the_replaced_atom_Å": {"Te": [2.73, 2.83, 2.83, 2.92, 2.92, 3.0]}, "by_charge": {"0": {"nearest_atoms_Å": {"Te": [2.92, 2.92, 2.98, 2.98, 3.1]}, "guest_off_its_site_Å": 0.05, "largest_move_of_a_host_atom_Å": 0.25, "the_cell's_moment_μB": 0, "highest_filled_orbital": {"eV": -0.11, "percent_on_the_guest": 0}, "lowest_empty_orbital": {"eV": 0.57, "percent_on_the_guest": 4}}}}, "HSE06": {"moments_and_shares": "Hirshfeld's and Voronoi's, in our DFT code", "nearest_atoms_of_the_replaced_atom_Å": {"Te": [2.7, 2.82, 2.82, 2.92, 2.99]}, "by_charge": {"0": {"nearest_atoms_Å": {"Te": [2.93, 2.93, 2.99, 2.99, 3.05]}, "guest_off_its_site_Å": 0.07, "largest_move_of_a_host_atom_Å": 0.27, "the_cell's_moment_μB": 0, "highest_filled_orbital": {"eV": -0.14, "percent_on_the_guest": 1}, "lowest_empty_orbital": {"eV": 0.86, "percent_on_the_guest": 2}}}}, "DD-RSH-CAM": {"moments_and_shares": "Hirshfeld's and Voronoi's, in our DFT code", "nearest_atoms_of_the_replaced_atom_Å": {"Te": [2.72, 2.82, 2.82, 2.93, 2.93, 2.99]}, "by_charge": {"0": {"nearest_atoms_Å": {"Te": [2.94, 2.94, 3.02, 3.04, 3.04]}, "guest_off_its_site_Å": 0.21, "largest_move_of_a_host_atom_Å": 0.41, "the_cell's_moment_μB": 0, "highest_filled_orbital": {"eV": -0.15, "percent_on_the_guest": 1}, "lowest_empty_orbital": {"eV": 0.79, "percent_on_the_guest": 3}}}}}, "structure": {"host": {"relaxed_in": "r²SCAN+rVV10", "relaxed_by": "our DFT code", "cell": {"a": 14.613, "b": 4.022, "c": 9.989, "beta": 94.73}, "sites": [["As", "4i", 0.1175, 0, 0.4386], ["As", "4i", 0.2951, 0, 0.8586], ["Te", "4i", 0.1283, 0, 0.9679], ["Te", "4i", 0.2785, 0, 0.3361], ["Te", "4i", 0.4653, 0, 0.7121]], "starting_structure": "a measured one from the Crystallography Open Database"}, "defect_in_r²SCAN+rVV10": {"supercell_vectors_Å": [[-0.856, 0.0, 9.952], [7.307, -10.054, 0.024], [7.307, 10.054, 0.024]], "the_16_nearest_atoms_from_the_guest_by_charge_Å": {"0": [["Te", -2.66, 0.0, 1.19], ["Te", 1.02, -2.08, 1.78], ["Te", 1.01, 2.09, 1.78], ["Te", -0.79, 2.05, -2.01], ["Te", -0.78, -2.06, -2.01], ["Te", 2.68, 0.0, -1.55], ["As", -1.54, -2.03, 2.81], ["As", -1.55, 2.03, 2.8], ["As", 1.67, 2.08, -2.95], ["As", 1.67, -2.07, -2.96], ["As", 0.05, 4.1, 0.0], ["As", 0.05, -4.1, 0.0], ["Te", -0.73, 0.0, 4.76], ["Te", -2.48, -4.01, 1.0], ["Te", -2.49, 4.01, 1.01], ["As", -2.34, 0.0, -4.33]]}}}, "notes": {"on all the methods": ["Charges from 0 to −2 were calculated, in a supercell of 50 atoms whose images lie 10.0 Å apart. There, at one mean-value k-point, away from Γ, VASP relaxed 38 defect structures with PBEsol, and then, with r²SCAN+rVV10, the best at each charge that the defect held. A relaxation stops, often at its first step in the second functional, once it is predicted to gain under 4 meV more in the first or 8 meV in the second (16 after its first step), and that gain is counted. One that runs out of steps may have up to 50 meV left. The size correction (after Kumagai and Oba) uses a static permittivity of 21 to 140 by axis. Of the structures in PBEsol, 4 began from random distortions on the reported site, at a charge of 0. Where PBEsol left other forms near the best there, the lowest few were relaxed in r²SCAN+rVV10 too. That stage found no clearly lower state that is counted. Each of two sites of As had its own search through the charges. The numbers here are for the site As2, on which the defect costs least in r²SCAN+rVV10, to within 0.05 eV, at a charge of 0.", "No run was made at a positive charge, since the search stops where PBEsol shows no level of the defect's own for more holes, so such a state isn't ruled out.", "The levels on the other site are only for information, and are from r²SCAN+rVV10's energies in the first supercell, counted from HSE06's valence-band top. On As1 it costs 0.27 eV more in mid-gap, and has (0/−2) at 0.46 eV.", "Only the nearest neighbours are listed, so longer bonds may be left out.", "An element's sites are numbered in the order in which the structure lists them.", "Every value leaves out spin–orbit coupling, which in r²SCAN+rVV10 narrows the host's gap by 0.14 eV (26%).", "The host was relaxed with its symmetry kept. On a coarser k-mesh that both codes took, VASP's gap with the supercell's PAW files differs from our DFT code's in HSE06 by −0.042 eV (−5.5%), and in DD-RSH-CAM by −0.019 eV (−3.1%). The conduction-band bottom is set by our DFT code's gap, so depths below it from VASP's cells would change by as much against VASP's own.", "DD-RSH-CAM's share of exact exchange comes from the electronic permittivity in r²SCAN, and wasn't made self-consistent. Fitted to the screening in the random-phase approximation on r²SCAN's bands, its inverse range is 1.20 Å⁻¹.", "The search can still miss a lower structure. In 91 settled defects of a random sample, twelve further random starting structures at each charge that they held lowered the least energy at some Fermi level by over 0.1 eV in 11, in r²SCAN's first supercell. The median of those falls was 0.4 eV (17% of the gap), and the largest 1.9 eV. Counting unstable charges too, 27 of 424 states fell by over 0.1 eV. This record's values include no such further random structures.", "To scale any error here, 0.1 eV is 13% of this crystal's gap in HSE06. The tests and other runs of ours that the methods' notes cite mostly used earlier builds of the programs."], "on r²SCAN+rVV10": ["Aligned by the mean electrostatic potential, HSE06's valence-band top lies 0.15 eV below r²SCAN+rVV10's, and its conduction-band bottom 0.09 eV above r²SCAN+rVV10's, whose gap is 0.52 eV with the supercell's settings. Unless it is said below, a deep level stays put while those edges move, so its depth changes by that edge's shift.", "With r²SCAN+rVV10, VASP also relaxed the states that are stable or nearly so in a larger supercell, of 100 atoms whose images lie 14.6 Å apart, and corrected them likewise. That changed their energies by +0.06 eV at 0. In that cell they and the perfect crystal were last relaxed with four k-points in place of one, which by itself changed their energies by up to 0.03 eV. The results include those changes, while the structures are the first cell's. Any other charge takes the change of the nearest one that was repeated. Counting from the valence-band top, the first cell alone gave no level in the gap.", "The defect is neutral at every Fermi level, with no level in the gap.", "These further numbers aren't settled. A state at a charge of −1 isn't counted, since some of the charge is in a band. If it is counted, then by r²SCAN+rVV10's own states, at 0 and −1, (0/−1) lies 0.01 eV below the conduction-band bottom. A carrier in a wide orbital is counted from its band edge there, and moves with it from r²SCAN to HSE06. The energy of so spread an electron depends on the cell. At its one k-point, the perfect crystal's lowest empty level lies 0.09 eV above the conduction-band bottom.", "The chemical potentials rest on energies at 0 K in r²SCAN+rVV10, by our DFT code, of the elements, the host and any competing phases, each relaxed within its symmetry and searched for lower magnetic states in small cells. Those phases were picked from lists of known and predicted crystals by earlier calculations and learned potentials' estimates, so one may have been missed. Unmeasured cells that seem to be only the host with a little of the guest weren't counted."], "on HSE06": ["Our DFT code then relaxed the perfect cell and two of the defect's structures in HSE06, on the same lattice but without dispersion forces. The perfect cell's atoms moved by up to 0.03 Å, which gained 0.08 eV, and the defect's structures were given the same moves beforehand. The valence-band top and the gap of 0.73 eV are HSE06's by our DFT code for the crystal's own cell, whose atoms were relaxed likewise, but on a k-mesh and with its symmetry kept. That narrowed the gap by 0.03 eV.", "At each structure's end our DFT code searched for a lower electronic state, with the net spin free. The atoms were held in that search, so it can miss a state that is lower only once they have moved. For the states that count it found none more than 0.03 eV lower.", "At a charge of 0 the defect was also relaxed from the structure and spin that it has in DD-RSH-CAM, which gave no clearly lower state that it holds tightly.", "With r²SCAN+rVV10, VASP also relaxed the states that are stable or nearly so in a larger supercell, of 100 atoms whose images lie 14.6 Å apart, and corrected them likewise. That changed their energies by +0.06 eV at 0. In that cell they and the perfect crystal were last relaxed with four k-points in place of one, which by itself changed their energies by up to 0.03 eV. HSE06 wasn't run in that cell, and its energies at those charges are given the same changes. Any other charge takes the change of the nearest one that was repeated.", "The defect is neutral at every Fermi level, with no level found in the gap. No positive state was found to be stable in the gap. No negative state was found to be stable in the gap.", "Counting from the valence-band top, the study from r²SCAN+rVV10's energies, in HSE06's gap of 0.76 eV on r²SCAN's structure, has no level in the gap.", "The defect's own relaxation in HSE06 gained 0.03 eV at 0."], "on DD-RSH-CAM": ["Our DFT code then relaxed the perfect cell and two of the defect's structures in DD-RSH-CAM, on the same lattice but without dispersion forces. The perfect cell's atoms moved by up to 0.02 Å, which gained 0.01 eV, and the defect's structures were given the same moves beforehand. The valence-band top and the gap of 0.60 eV are DD-RSH-CAM's by our DFT code for the crystal's own cell, whose atoms were relaxed likewise, but on a k-mesh and with its symmetry kept. That hardly changed the gap. DD-RSH-CAM's share of exact exchange falls from 100% at short range to 3% at long range, which is the inverse of the crystal's electronic permittivity, and is half way between at 0.4 Å.", "At each structure's end our DFT code searched for a lower electronic state, with the net spin free. The atoms were held in that search, so it can miss a state that is lower only once they have moved. For the states that count it found none more than 0.03 eV lower.", "At a charge of 0 the defect was also relaxed from the structure and spin that it has in HSE06, which gave no clearly lower state that it holds tightly.", "With r²SCAN+rVV10, VASP also relaxed the states that are stable or nearly so in a larger supercell, of 100 atoms whose images lie 14.6 Å apart, and corrected them likewise. That changed their energies by +0.06 eV at 0. In that cell they and the perfect crystal were last relaxed with four k-points in place of one, which by itself changed their energies by up to 0.03 eV. DD-RSH-CAM wasn't run in that cell, and its energies at those charges are given the same changes. Any other charge takes the change of the nearest one that was repeated.", "The defect is neutral at every Fermi level, with no level found in the gap. No positive state was found to be stable in the gap. No negative state was found to be stable in the gap.", "Counting from the valence-band top, the study from r²SCAN+rVV10's energies, in HSE06's gap of 0.8 eV, has no level in the gap.", "The defect's own relaxation in DD-RSH-CAM gained 0.08 eV at 0."]}, "run_times": ["HSE06 single point, with a search for lower states, in our DFT code (50 atoms): 183 s on 8 vCPUs (AMD EPYC).", "HSE06 relaxation, with a search for lower states, in our DFT code, 3 runs (50 atoms): 180 to 595 s each on 8 vCPUs (AMD EPYC, Intel Xeon).", "HSE06 band edges of the host in our DFT code (10 atoms): 23 s on 16 vCPUs (AMD EPYC).", "HSE06 relaxation of the host's own cell in our DFT code (10 atoms): 131 s on 8 vCPUs (Intel Xeon).", "HSE06 band edges of the host in our DFT code (10 atoms): 117 s on 8 vCPUs (Intel Xeon).", "DD-RSH-CAM single point, with a search for lower states, in our DFT code (50 atoms): 211 s on 8 vCPUs (AMD EPYC).", "DD-RSH-CAM relaxation, with a search for lower states, in our DFT code, 4 runs (50 atoms): 169 to 802 s each on 8 vCPUs (AMD EPYC, Intel Xeon).", "DD-RSH-CAM band edges of the host in our DFT code (10 atoms): 25 s on 16 vCPUs (AMD EPYC).", "DD-RSH-CAM relaxation of the host's own cell in our DFT code (10 atoms): 118 s on 8 vCPUs (Intel Xeon).", "DD-RSH-CAM band edges of the host in our DFT code (10 atoms): 53 s on 8 vCPUs (AMD EPYC).", "HSE06 single point of a reference in our DFT code, 2 runs (1 to 2 atoms): 15 to 28 s each on 8 vCPUs (AMD EPYC).", "r²SCAN+rVV10 single point, with a search for lower states, in our DFT code, 2 runs (50 atoms): 56 to 57 s each on 8 vCPUs (AMD EPYC).", "r²SCAN+rVV10 single point of a reference in our DFT code, 2 runs (1 to 2 atoms): 3 to 8 s each on 8 vCPUs (AMD EPYC, Intel Xeon)."]}